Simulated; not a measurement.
{"formula": "Yb3Ag2Al7", "space_group": "R-3m", "property": "plasma frequency and Fermi velocity", "method": {"name": "r²SCAN", "program": "The DFT code and BoltzTraP2 26.3.1", "known_error": "In our tests on 28 metals, its plasma frequencies missed the measured ones by 13% in the median and were mostly too high, most of all in the magnets Fe and FeSn, at 1.7 and 2.6 times the measured."}, "notes": ["BoltzTraP2 interpolated the bands from 266 irreducible k-points. The sums over the Fermi surface are at 300 K, without spin–orbit coupling. The plasma frequency is Drude's, unscreened. All electrons are taken to have one mean free path λ, which isn't calculated. Correlations that make electrons heavier are left out.", "The remaining notes are on the crystal's structure and ground state.", "r²SCAN binds trivalent Yb too weakly, by about 0.6 eV for each Yb atom beyond its usual error, and divalent YbCl₂ by 0.4, in our tests against measurement. It also puts Yb's filled 4f levels too high, which narrows the gap of a compound of divalent Yb or closes it."], "caution": "The crystal's structure or ground state is in some doubt; see the notes after the results.", "values": {"plasma_frequency_eV": 3.6, "rms_fermi_velocity_1e5_m_per_s": 3.99, "resistivity_times_mean_free_path_1e-16_ohm_m2": 16.2, "lowest_plasma_frequency_eV": 2.61, "highest_plasma_frequency_eV": 4.0, "resistivity_times_mean_free_path_along_best_axis_1e-16_ohm_m2": 13.2, "resistivity_times_mean_free_path_along_worst_axis_1e-16_ohm_m2": 29.1}, "structure": {"cell": {"a": 5.52, "c": 26.418}, "sites": [["Yb", "3a", 0, 0, 0], ["Yb", "6c", 0, 0, 0.1435], ["Ag", "6c", 0, 0, 0.3353], ["Al", "3b", 0, 0, 0.5], ["Al", "18h", 0.1636, 0.8364, 0.2505]], "relaxed_in": "r²SCAN", "starting_structure": "a calculated one from the Alexandria database"}, "ground_state": {"method": "r²SCAN", "program": "dft", "energy_above_hull_meV_per_atom": 0, "magnetic_order": "none"}, "notes_on_the_results": {"notes": ["The plasma frequency is 4.00 eV in the ab plane and 2.61 along c, with a root mean square of 3.60. On their own k-mesh, these sums have 0.60 states per eV and atom at the Fermi level.", "The resistivity times λ is 13.2 × 10⁻¹⁶ Ω m² in the ab plane and 29.1 along c, with a harmonic mean of 16.2.", "The remaining notes are on the crystal's structure and ground state.", "Spin–orbit coupling takes the ground state's density of states at the Fermi level from 0.63 to 1.36 per eV per atom. So large a change may come from a sharp peak, and is then unreliable."]}, "run_times": {"this_property": ["r²SCAN single point with band energies (12 atoms, 196 k-points, bands at 42 k-points): 34 s on 4 vCPUs (Intel Xeon).", "r²SCAN single point with band energies, 4 runs (12 atoms, 196 k-points): from 5 s (bands at 98 k-points) to 51 s (bands at 320 k-points) on 16 vCPUs, summing to 95 s.", "BoltzTraP2, band interpolation and Boltzmann transport, 3 runs (12 atoms, 26 bands): from 18 s (42 irreducible k-points) to 23 s (266 irreducible k-points) on 4 vCPUs (AMD EPYC), summing to 60 s.", "Together these used 32 vCPU-minutes."]}}